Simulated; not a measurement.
{"formula": "Sc2VCo3", "space_group": "R-3m", "property": "plasma frequency and Fermi velocity", "method": {"name": "r²SCAN", "program": "The DFT code and BoltzTraP2 26.3.1", "known_error": "In our tests on 28 metals, its plasma frequencies missed the measured ones by 13% in the median and were mostly too high, most of all in the magnets Fe and FeSn, at 1.7 and 2.6 times the measured."}, "notes": ["BoltzTraP2 interpolated the bands from 264 irreducible k-points. The sums over the Fermi surface are at 300 K, without spin–orbit coupling. The plasma frequency is Drude's, unscreened. All electrons are taken to have one mean free path λ, which isn't calculated. Correlations that make electrons heavier are left out.", "The remaining notes are on the crystal's structure and ground state.", "r²SCAN puts the magnetic metals Cr, Fe and Co too low in energy beside many of their compounds, so one that has been made can seem unstable, most of all where that element is among its competing phases."], "structure": {"cell": {"a": 5.08, "c": 11.064}, "sites": [["Sc", "6c", 0, 0, 0.3719], ["V", "3a", 0, 0, 0], ["Co", "9d", 0.5, 0, 0.5]], "relaxed_in": "r²SCAN", "starting_structure": "a calculated one, made by putting other elements into a structure from the Materials Project or the Crystallography Open Database and relaxing it with the learned potential PET-OMat"}, "values": {"plasma_frequency_eV": 4.25, "rms_fermi_velocity_1e5_m_per_s": 3.76, "resistivity_times_mean_free_path_1e-16_ohm_m2": 10.6, "lowest_plasma_frequency_eV": 3.95, "highest_plasma_frequency_eV": 4.81, "resistivity_times_mean_free_path_along_best_axis_1e-16_ohm_m2": 8.57, "resistivity_times_mean_free_path_along_worst_axis_1e-16_ohm_m2": 12.0}, "ground_state": {"method": "r²SCAN", "program": "dft", "energy_above_hull_meV_per_atom": 43, "magnetic_order": "none"}, "notes_on_the_results": {"notes": ["The plasma frequency is 3.95 eV in the ab plane and 4.81 along c, with a root mean square of 4.25. On their own k-mesh, these sums have 0.67 states per eV and atom at the Fermi level.", "The resistivity times λ is 12.0 × 10⁻¹⁶ Ω m² in the ab plane and 8.57 along c, with a harmonic mean of 10.6."]}, "run_times": {"this_property": ["r²SCAN single point with band energies, 3 runs (6 atoms, 676 k-points): from 15 s (bands at 116 k-points) to 21 s (bands at 320 k-points) on 4 vCPUs (AMD EPYC), summing to 56 s.", "BoltzTraP2, band interpolation and Boltzmann transport, 2 runs (6 atoms, 6 bands): 5 s (116 irreducible k-points) and 5 s (264 irreducible k-points) on 4 vCPUs (AMD EPYC).", "Together these used 4.4 vCPU-minutes."]}}